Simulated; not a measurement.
{"formula": "Ba2SrCaPt", "space_group": "P4/mmm", "property": "plasma frequency and Fermi velocity", "method": {"name": "r²SCAN", "program": "The DFT code and BoltzTraP2 26.3.1", "known_error": "In our tests on 28 metals, its plasma frequencies missed the measured ones by 13% in the median and were mostly too high, most of all in the magnets Fe and FeSn, at 1.7 and 2.6 times the measured."}, "notes": ["BoltzTraP2 interpolated the bands from 100 irreducible k-points. The sums over the Fermi surface are at 300 K, without spin–orbit coupling. The plasma frequency is Drude's, unscreened. All electrons are taken to have one mean free path λ, which isn't calculated. Correlations that make electrons heavier are left out."], "structure": {"cell": {"a": 6.242, "c": 6.084}, "sites": [["Ba", "2e", 0, 0.5, 0.5], ["Sr", "1a", 0, 0, 0], ["Ca", "1c", 0.5, 0.5, 0], ["Pt", "1b", 0, 0, 0.5]], "relaxed_in": "r²SCAN", "starting_structure": "a calculated one from the Alexandria database"}, "values": {"plasma_frequency_eV": 2.76, "rms_fermi_velocity_1e5_m_per_s": 4.64, "resistivity_times_mean_free_path_1e-16_ohm_m2": 30.9, "lowest_plasma_frequency_eV": 2.75, "highest_plasma_frequency_eV": 2.78, "resistivity_times_mean_free_path_along_best_axis_1e-16_ohm_m2": 30.6, "resistivity_times_mean_free_path_along_worst_axis_1e-16_ohm_m2": 31.8}, "ground_state": {"method": "r²SCAN", "program": "dft", "energy_above_hull_meV_per_atom": 67, "magnetic_order": "none"}, "notes_on_the_results": {"notes": ["The plasma frequency is 2.75 eV in the ab plane and 2.78 along c, with a root mean square of 2.76. On their own k-mesh, these sums have 0.64 states per eV and atom at the Fermi level.", "The resistivity times λ is 30.6 × 10⁻¹⁶ Ω m² in the ab plane and 31.8 along c, with a harmonic mean of 30.9."]}, "run_times": {"this_property": ["r²SCAN single point with band energies, 2 runs (5 atoms, 200 k-points): 16 s (bands at 45 k-points) and 16 s (bands at 100 k-points) on 4 vCPUs (Intel Xeon).", "r²SCAN single point with band energies (5 atoms, 200 k-points, bands at 320 k-points): 13 s on 16 vCPUs (Intel Xeon).", "BoltzTraP2, band interpolation and Boltzmann transport, 2 runs (5 atoms, 5 bands): 3 s (100 irreducible k-points) and 4 s (45 irreducible k-points) on 4 vCPUs (AMD EPYC).", "Together these used 6.1 vCPU-minutes."]}}